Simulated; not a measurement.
{"formula": "K2SiN2", "space_group": "Ibam", "property": "orbital make-up of the electronic states", "method": {"name": "r²SCAN, with Löwdin's projections of the states", "program": "our DFT code", "known_error": "In our tests on 61 crystals, our DFT code and VASP agreed within 0.05 eV on a centre and 1 point on a share nine times in ten, but another choice of orbitals often changes a share by 10 to 60% of itself, and typically moves a centre by 0.1 eV, or by 0.3 for an early metal's d and 0.7 for a metal's p."}, "notes": ["Our DFT code projects the states on free atoms' orbitals, made orthogonal by Löwdin's method, and our own script averages over energy, so counts and shares are approximate.", "A shell's centre is the mean energy of the middle 80% of its filled states, over all its element's atoms, and its marks are the means around their 10% and 90% points. Its count includes its share of the bonds, so a formally empty shell has one too.", "What a shell has below the lowest energy that is counted, as in the 2s bands of N, O and F, is left out, so its count can be short.", "Energies are from the valence-band top, and states are counted down to −12 eV, or −17 for K 3p. A shell may have gaps between its marks, so its centre is a mean and needn't be a level. Weight in a distant band can pull a mark far out, and the centre too.", "The shares of the highest filled and the lowest empty state are means over any states that are degenerate with them. Those within 0.3 eV can differ, since a flatter band nearby can outweigh that state.", "The remaining notes are on the crystal's structure and ground state.", "The gap in r²SCAN is typically 20 to 30% too narrow, by our tests."], "caution": "Some of these results are doubtful; see the notes after them.", "values": {"filled_shells": {"K 3p": {"electrons_per_atom": 5.9, "centre_eV": -14.74, "lower_mark_eV": -15.4, "upper_mark_eV": -14.2}, "Si 3p": {"electrons_per_atom": 1.1, "centre_eV": -4.12, "lower_mark_eV": -4.9, "upper_mark_eV": -2.3}, "N 2p": {"electrons_per_atom": 4.6, "centre_eV": -2.6, "lower_mark_eV": -5.3, "upper_mark_eV": -0.9}}, "shares_within_0.3_eV_of_the_valence_band_top_percent": {"N 2p": 96, "the rest": 4}, "shares_within_0.3_eV_of_the_conduction_band_bottom_percent": {"N 2p": 4, "the rest": 96}, "shares_of_the_highest_filled_state_percent": {"N 2p": 97, "the rest": 3}, "shares_of_the_lowest_empty_state_percent": {"N 2p": 1, "the rest": 99}}, "structure": {"cell": {"a": 6.285, "b": 10.744, "c": 4.877}, "sites": [["K", "8j", 0.1441, 0.3441, 0], ["Si", "4a", 0, 0, 0.25], ["N", "8j", 0.1483, 0.0834, 0]], "relaxed_in": "r²SCAN", "starting_structure": "a calculated one, made by putting other elements into a structure from the Materials Project or the Crystallography Open Database and relaxing it with the learned potential PET-OMat"}, "ground_state": {"method": "r²SCAN", "program": "our DFT code", "energy_above_hull_meV_per_atom": 6, "magnetic_order": "none"}, "notes_on_the_results": {"notes": ["The highest energy at which K 3p holds most of the states is −14.24 eV, and the next band begins 0.35 eV above that.", "The rest of the states lies in shells that aren't named, such as most elements' outer s, or in no orbital, as between the atoms. At the conduction-band bottom it is so large that the named shells are a poor description. Most metals' empty p shells aren't projected on, so their neighbours' counts and shares take in part of that weight."]}, "run_times": {"this_property": ["Our DFT code, r²SCAN single point with density of states (10 atoms, 6×6×6 k-mesh, 13×13×13 k-mesh for the density of states): 27 s on 16 vCPUs (Intel Xeon)."]}}